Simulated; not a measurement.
{"formula": "Gd3MnGaS7", "space_group": "P6_3", "property": "electric field gradients and quadrupole couplings", "method": {"name": "r²SCAN", "program": "dft", "known_error": "In our tests on 74 crystals, none a known magnet or with a U, 83 quadrupole couplings lay typically 10% from the measured ones, but small ones can be far off, and in four salts with nearly degenerate d orbitals Fe's Mössbauer splittings were mostly 1.6 to 3 times too large."}, "notes": ["The gradients are for atoms at rest. Vzz is the tensor's principal value of largest size. A coupling is the size of eQVzz/h, for the isotope's tabulated quadrupole moment Q (Stone, IAEA, INDC(NDS)-0833, 2021). A site's number counts its element's sites in the structure's order.", "Spin–orbit coupling is left out, which can move the gradients at and beside Gd. In our tests it moved some heavy elements' by next to nothing, and Bi's in Bi₂Se₃ by over half.", "The gradient at Gd is less sure than the known error says: in our tests on three metals, Gd's was 0.4 to 1.6 times the measured one.", "The gradients are those of the magnetic state, whose order, uneven filling of the orbitals or slight distortion can give a site a gradient or an asymmetry that the structure's symmetry forbids. Where it makes a site's atoms differ, the largest is given. An NQR line leaves out the hyperfine field of that order, which would split it.", "The remaining notes are on the crystal's structure and ground state.", "r²SCAN can choose the wrong magnetic order, or give one to a crystal that really has none."], "caution": "The crystal's structure or ground state is in some doubt; see the notes after the results.", "structure": {"cell": {"a": 9.771, "c": 6.157}, "sites": [["Gd", "6c", 0.1519, 0.3787, 0], ["Mn", "2a", 0, 0, 0.3163], ["Ga", "2b", "1/3", "2/3", 0.4237], ["S", "2b", "1/3", "2/3", 0.7886], ["S", "6c", 0.0917, 0.5718, 0.2677], ["S", "6c", 0.1022, 0.2407, 0.5816]], "relaxed_in": "r²SCAN", "starting_structure": "a calculated one from the Materials Project"}, "values": {"sites": {"Gd": {"Vzz_1e21_V_per_m2": -10.9, "asymmetry": 0.35, "isotope": "155Gd", "quadrupole_coupling_size_MHz": 335, "highest_NQR_line_MHz": 171}, "Mn": {"Vzz_1e21_V_per_m2": -0.21, "asymmetry": 0.03, "isotope": "55Mn", "quadrupole_coupling_size_MHz": 1.65, "highest_NQR_line_MHz": 0.495}, "Ga": {"Vzz_1e21_V_per_m2": -0.48, "asymmetry": 0.04, "Vzz_axis": "along c (towards a neighbouring S)", "isotope": "69Ga", "quadrupole_coupling_size_MHz": 1.98, "highest_NQR_line_MHz": 0.991}, "S1": {"Vzz_1e21_V_per_m2": 8.07, "asymmetry": 0.0, "isotope": "33S", "quadrupole_coupling_size_MHz": 13.5, "highest_NQR_line_MHz": 6.77}, "S2": {"Vzz_1e21_V_per_m2": 6.48, "asymmetry": 0.08, "isotope": "33S", "quadrupole_coupling_size_MHz": 10.9, "highest_NQR_line_MHz": 5.45}, "S3": {"Vzz_1e21_V_per_m2": 1.85, "asymmetry": 0.67, "isotope": "33S", "quadrupole_coupling_size_MHz": 3.11, "highest_NQR_line_MHz": 1.66}}}, "ground_state": {"method": "r²SCAN", "program": "dft", "energy_above_hull_meV_per_atom": 1, "magnetic_order": "antiferromagnetic"}, "notes_on_the_results": {"notes": ["Among the atoms of Ga, Vzz lies along 2 different directions.", "By Löwdin's projections, Ga's p orbital along the axis of Vzz holds 0.59 electrons, and the two across it 0.57 each on average. These counts move charge from anions to cations, so they compare only between sites with like neighbours, and to about 0.03 electron. In our tests an imbalance of under 0.2 electron followed the gradient poorly.", "The remaining notes are on the crystal's structure and ground state.", "Without a U, the gap in r²SCAN of a compound with moments on an open d shell can be several times too narrow."]}, "run_times": {"this_property": ["r²SCAN single point with electric field gradients (48 atoms, 48 k-points, spin-polarised): 9.5 min on 16 vCPUs (AMD EPYC).", "r²SCAN single point (48 atoms, 48 k-points, spin-polarised): 11 min on 16 vCPUs (AMD EPYC).", "Together these used 5.5 vCPU-hours."]}}